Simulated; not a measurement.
{"material": "amorphous Al₀.₆Y₀.₄O₁.₅ on Si", "family": "amorphous insulators on silicon, germanium and other cubic channels", "design": {"channel": "Si", "host": "Al", "guest": "Y", "share": 0.4, "nitrogen": 0}, "what": "one cell of amorphous Al₀.₆Y₀.₄O₁.₅", "formula": "Al26Y18O66", "method": "Quenched from the melt with the learned potential PET-MAD, which also gave the vibrations, and relaxed with its cell in r²SCAN (our DFT code). The gap with vibrations is from one snapshot, so its difference from the gap at rest is noisy. A gap is at Γ. It passes over one filled level for every 20 anions, and up to as many empty ones that are spread over fewer than ten atoms. The optical permittivity is from r²SCAN in VASP.", "check_against_measurements": {"summary": "This method failed its check, against internal photoemission from one group on 12 channels and photoemission from seven groups on silicon. Between channels, a change in the insulator's conduction edge over the channel's valence edge was 0.68 eV off (root mean square), where 0.5 was allowed and predicting no change gives 0.70. A change of insulator was 0.69 eV off for electrons, against 0.64, and 0.87 for holes, against 0.92. Without silica, both were about twice as far off as predicting no change. Against internal photoemission, the conduction edges of insulators other than silica lay 0.5 eV too low on silicon, on average, and 0.5 eV too high on germanium. Barriers for holes were 0.7 eV too high on average, and Al₂O₃'s and HfO₂'s on silicon 0.9 to 2.3 eV too high. Nine of the alloy channels weren't compared, SiGe among them. The channel's gap, which the barrier for electrons subtracts, is unchecked, as are the density, the permittivity and the bonds.", "properties": {}}, "caveats": ["By our own rule, a cell is partly crystallised if its cations' strongest Bragg peak is over half a perfect crystal's. Glassy ones have 0.15 to 0.4 of it, and some lie between.", "The hybrid's gaps of these glasses can miss those of real films by about 2 eV either way. Silica's is 9.9 eV against a measured 8.9 (Afanas'ev and Stesmans, 2000)."], "quench_ps": 13.8, "partly_crystallised": false, "density_g_cm3": 3.993, "optical_permittivity_zz": 3.19, "gap_ev": {"r2scan": 4.447, "hse06": 5.47, "dielectric_dependent_pbe0": 6.819, "dielectric_dependent_pbe0_with_vibrations": 6.478}, "cations": {"Al": {"anions_around": 4.423, "median_bond_angstrom": 1.799}, "Y": {"anions_around": 6.722, "median_bond_angstrom": 2.325}}, "largest_force_left_ev_angstrom": 0.044, "structure_from_learned_potential": {"lattice_angstrom": [[11.178, 0.0, 0.0], [0.0, 11.178, 0.0], [0.0, 0.0, 11.178]], "sites_fractional": [["Al", 0.2094, 0.2607, 0.3932], ["O", 0.6724, 0.7328, 0.7084], ["O", 0.3489, 0.5804, 0.8854], ["Al", 0.8974, 0.9058, 0.6688], ["O", 0.9551, 0.2384, 0.2131], ["O", 0.0316, 0.2466, 0.8112], ["O", 0.9619, 0.0184, 0.3816], ["Y", 0.5351, 0.5885, 0.5893], ["O", 0.1576, 0.4438, 0.1246], ["O", 0.588, 0.0548, 0.1383], ["O", 0.2064, 0.8875, 0.4048], ["O", 0.5496, 0.173, 0.7937], ["O", 0.9477, 0.579, 0.4186], ["O", 0.4304, 0.2479, 0.1235], ["Y", 0.5012, 0.9131, 0.0116], ["Al", 0.92, 0.1663, 0.3506], ["Y", 0.9277, 0.5845, 0.9475], ["O", 0.5102, 0.9502, 0.6433], ["Al", 0.698, 0.1344, 0.8516], ["Al", 0.4061, 0.7259, 0.8336], ["O", 0.3268, 0.3538, 0.4401], ["Al", 0.4662, 0.1234, 0.2093], ["Al", 0.0085, 0.0959, 0.8404], ["O", 0.728, 0.2946, 0.7722], ["Y", 0.8348, 0.608, 0.2636], ["O", 0.8638, 0.3996, 0.9412], ["O", 0.1094, 0.4636, 0.8597], ["O", 0.0479, 0.4835, 0.6138], ["O", 0.0987, 0.3901, 0.3662], ["Al", 0.9839, 0.4309, 0.4758], ["Y", 0.308, 0.5445, 0.3571], ["O", 0.2194, 0.2695, 0.0011], ["O", 0.9593, 0.5535, 0.1392], ["O", 0.2429, 0.9458, 0.6475], ["Al", 0.3925, 0.4352, 0.8015], ["Al", 0.4792, 0.2892, 0.4557], ["O", 0.4835, 0.7693, 0.1406], ["Y", 0.3707, 0.0786, 0.7488], ["O", 0.3797, 0.4811, 0.1812], ["O", 0.3341, 0.8544, 0.8889], ["O", 0.9317, 0.8329, 0.8056], ["Y", 0.5627, 0.7774, 0.3132], ["Al", 0.713, 0.3798, 0.9131], ["O", 0.3469, 0.0146, 0.1858], ["O", 0.176, 0.6562, 0.2616], ["Al", 0.851, 0.9272, 0.2981], ["Al", 0.1623, 0.3122, 0.8632], ["Al", 0.4867, 0.2305, 0.972], ["Y", 0.9134, 0.3843, 0.7407], ["O", 0.8353, 0.9952, 0.1553], ["Al", 0.0762, 0.3405, 0.2129], ["O", 0.7503, 0.409, 0.3297], ["O", 0.848, 0.0977, 0.8886], ["Y", 0.1387, 0.8766, 0.8095], ["Al", 0.77, 0.3124, 0.4579], ["Al", 0.6927, 0.6599, 0.8586], ["O", 0.9296, 0.2699, 0.4679], ["Al", 0.2895, 0.3229, 0.6089], ["O", 0.1924, 0.0778, 0.8372], ["O", 0.6302, 0.5937, 0.2248], ["O", 0.2073, 0.657, 0.5065], ["O", 0.0438, 0.988, 0.9648], ["O", 0.4102, 0.0886, 0.9493], ["O", 0.761, 0.1654, 0.3526], ["O", 0.5454, 0.7291, 0.9071], ["O", 0.2929, 0.3012, 0.7723], ["O", 0.4307, 0.2365, 0.6021], ["O", 0.003, 0.022, 0.6952], ["O", 0.6548, 0.2425, 0.9859], ["O", 0.5025, 0.1708, 0.3549], ["O", 0.655, 0.9654, 0.8696], ["O", 0.1658, 0.2391, 0.5558], ["Y", 0.8545, 0.9099, 0.9717], ["O", 0.45, 0.9273, 0.3967], ["Y", 0.5043, 0.5809, 0.064], ["Y", 0.7538, 0.1665, 0.1509], ["Y", 0.8376, 0.6381, 0.5875], ["O", 0.1178, 0.668, 0.9985], ["O", 0.7075, 0.9067, 0.3635], ["Y", 0.3492, 0.8204, 0.5409], ["Y", 0.2235, 0.0824, 0.0319], ["O", 0.648, 0.5205, 0.9345], ["O", 0.8244, 0.4318, 0.5609], ["O", 0.2519, 0.1087, 0.4003], ["O", 0.7873, 0.7209, 0.9755], ["O", 0.2119, 0.2542, 0.2288], ["O", 0.3049, 0.4811, 0.6523], ["O", 0.442, 0.6726, 0.4287], ["Al", 0.5835, 0.2861, 0.6846], ["Al", 0.3112, 0.9813, 0.3354], ["O", 0.6421, 0.2515, 0.5376], ["O", 0.8271, 0.5721, 0.7751], ["Y", 0.0663, 0.7504, 0.3982], ["O", 0.949, 0.8042, 0.5588], ["Al", 0.176, 0.5751, 0.6343], ["O", 0.753, 0.9636, 0.6369], ["Al", 0.6329, 0.5069, 0.3557], ["Al", 0.1128, 0.5929, 0.1382], ["Y", 0.618, 0.0398, 0.4728], ["Al", 0.1905, 0.594, 0.8832], ["O", 0.1641, 0.6791, 0.754], ["O", 0.6856, 0.6285, 0.4516], ["O", 0.5284, 0.4332, 0.7137], ["O", 0.5255, 0.4413, 0.4418], ["Al", 0.3004, 0.3504, 0.1219], ["O", 0.4453, 0.3785, 0.9393], ["O", 0.4189, 0.7078, 0.6821], ["Y", 0.1173, 0.0432, 0.5303], ["Al", 0.6374, 0.8936, 0.7204], ["O", 0.9107, 0.7849, 0.2745]]}, "structure_after_r2scan": {"lattice_angstrom": [[11.194, -0.059, -0.105], [-0.059, 11.056, -0.223], [-0.105, -0.223, 11.288]], "sites_fractional": [["Al", 0.2084, 0.2583, 0.3924], ["O", 0.6709, 0.7313, 0.7084], ["O", 0.3493, 0.5807, 0.8863], ["Al", 0.8961, 0.9086, 0.6667], ["O", 0.9504, 0.237, 0.2175], ["O", 0.0322, 0.2481, 0.8084], ["O", 0.9606, 0.018, 0.3814], ["Y", 0.5364, 0.5896, 0.5913], ["O", 0.1504, 0.44, 0.1316], ["O", 0.5855, 0.0591, 0.1368], ["O", 0.2075, 0.8842, 0.404], ["O", 0.5534, 0.1701, 0.7861], ["O", 0.9463, 0.5745, 0.4197], ["O", 0.4301, 0.2513, 0.1267], ["Y", 0.5031, 0.9124, 0.0096], ["Al", 0.9182, 0.165, 0.3519], ["Y", 0.9258, 0.5907, 0.9506], ["O", 0.5094, 0.9461, 0.6391], ["Al", 0.6988, 0.135, 0.8489], ["Al", 0.4036, 0.7252, 0.8316], ["O", 0.3272, 0.3524, 0.4415], ["Al", 0.4637, 0.1248, 0.2088], ["Al", 0.0085, 0.0987, 0.8388], ["O", 0.7296, 0.295, 0.773], ["Y", 0.8317, 0.602, 0.2667], ["O", 0.8695, 0.4026, 0.9396], ["O", 0.1134, 0.4621, 0.8589], ["O", 0.0471, 0.4869, 0.6157], ["O", 0.0994, 0.387, 0.3698], ["Al", 0.9845, 0.4299, 0.4778], ["Y", 0.3046, 0.5429, 0.3581], ["O", 0.2251, 0.2721, 0.9982], ["O", 0.9555, 0.5599, 0.1392], ["O", 0.2428, 0.9468, 0.6458], ["Al", 0.3961, 0.4355, 0.803], ["Al", 0.4784, 0.2879, 0.4581], ["O", 0.4881, 0.769, 0.1362], ["Y", 0.3722, 0.0809, 0.7493], ["O", 0.3758, 0.4851, 0.18], ["O", 0.3332, 0.8556, 0.8897], ["O", 0.9303, 0.8343, 0.7992], ["Y", 0.5603, 0.7741, 0.3115], ["Al", 0.7182, 0.381, 0.9144], ["O", 0.3457, 0.0128, 0.1842], ["O", 0.1753, 0.6552, 0.266], ["Al", 0.8485, 0.9247, 0.2958], ["Al", 0.1665, 0.3102, 0.8609], ["Al", 0.4895, 0.2352, 0.9786], ["Y", 0.915, 0.3861, 0.7406], ["O", 0.8338, 0.9943, 0.1562], ["Al", 0.0741, 0.3364, 0.2168], ["O", 0.7454, 0.4037, 0.3296], ["O", 0.8496, 0.0996, 0.8835], ["Y", 0.1385, 0.8799, 0.8012], ["Al", 0.7668, 0.312, 0.4582], ["Al", 0.6926, 0.6609, 0.858], ["O", 0.9285, 0.2716, 0.4694], ["Al", 0.291, 0.3218, 0.609], ["O", 0.1941, 0.0818, 0.8364], ["O", 0.6265, 0.5879, 0.2269], ["O", 0.2077, 0.6552, 0.5097], ["O", 0.0464, 0.9932, 0.9606], ["O", 0.4157, 0.0916, 0.9476], ["O", 0.7593, 0.1629, 0.3544], ["O", 0.5449, 0.7276, 0.9033], ["O", 0.2968, 0.2995, 0.7713], ["O", 0.431, 0.2362, 0.6006], ["O", 0.0047, 0.0236, 0.6926], ["O", 0.6578, 0.2442, 0.9858], ["O", 0.5003, 0.1688, 0.355], ["O", 0.6551, 0.9666, 0.8672], ["O", 0.1658, 0.2386, 0.5536], ["Y", 0.8574, 0.9163, 0.9677], ["O", 0.449, 0.9265, 0.3942], ["Y", 0.504, 0.5779, 0.0607], ["Y", 0.7502, 0.1677, 0.1558], ["Y", 0.8391, 0.6383, 0.5918], ["O", 0.1193, 0.6659, 0.0046], ["O", 0.7054, 0.9065, 0.3593], ["Y", 0.3519, 0.8215, 0.5393], ["Y", 0.2277, 0.0824, 0.0286], ["O", 0.6555, 0.5234, 0.9395], ["O", 0.8215, 0.4335, 0.5625], ["O", 0.2461, 0.1056, 0.3946], ["O", 0.7882, 0.7305, 0.9726], ["O", 0.2105, 0.2516, 0.2272], ["O", 0.3051, 0.4799, 0.6557], ["O", 0.4429, 0.671, 0.4288], ["Al", 0.5853, 0.2859, 0.685], ["Al", 0.3102, 0.9776, 0.332], ["O", 0.642, 0.2501, 0.5385], ["O", 0.8254, 0.573, 0.7767], ["Y", 0.0644, 0.7466, 0.4013], ["O", 0.9503, 0.8059, 0.5576], ["Al", 0.1795, 0.5758, 0.6362], ["O", 0.7508, 0.9632, 0.6362], ["Al", 0.6303, 0.5051, 0.3572], ["Al", 0.1104, 0.5918, 0.1405], ["Y", 0.6167, 0.0388, 0.4733], ["Al", 0.1909, 0.5957, 0.8864], ["O", 0.1665, 0.6793, 0.7597], ["O", 0.686, 0.6286, 0.4547], ["O", 0.5301, 0.4357, 0.7156], ["O", 0.5276, 0.439, 0.4441], ["Al", 0.2958, 0.351, 0.126], ["O", 0.4532, 0.3818, 0.9394], ["O", 0.4154, 0.7077, 0.6812], ["Y", 0.1171, 0.0413, 0.5279], ["Al", 0.6365, 0.8936, 0.7179], ["O", 0.9086, 0.7813, 0.2789]]}, "run_times": ["r²SCAN and HSE06 on the channel's crystal in our DFT code (8 atoms): 26 s on 16 vCPUs (Intel Xeon).", "melt, quench and vibrations of the glass with PET-MAD, 6 runs (110 atoms): 780 to 2,327 s each on 4 vCPUs (AMD EPYC, Intel Xeon).", "r²SCAN relaxation of the glass in our DFT code, 6 runs (110 atoms): 88 to 298 s each on 16 vCPUs (AMD EPYC, Intel Xeon).", "levels of the glass in our DFT code, once with HSE06 and twice with dielectric-dependent PBE0, 6 runs (110 atoms): 151 to 569 s each on 16 vCPUs (AMD EPYC).", "melt and quench of the insulator on the channel with PET-MAD, 10 runs (229 atoms): 846 to 1,497 s each on 16 vCPUs (AMD EPYC, Intel Xeon).", "r²SCAN relaxation of the stack in our DFT code, 10 runs (229 atoms): 102 to 532 s each on 16 vCPUs (AMD EPYC, Intel Xeon)."]}